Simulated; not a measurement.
{"formula": "Mo2CuAl5", "space_group": "P4/mmm", "property": "relaxed structure and formation energy", "method": {"name": "r²SCAN", "program": "dft", "known_error": "On alloys and other crystals with few anions or none in our tests, it missed measured formation enthalpies by 0.05 eV per atom and volumes by 1.5% on average. Its competing phases and elements may have used any of our builds. Put on one zero, their energies agreed within 0.13 meV per atom in nine of ten, but about one magnetic run in fifty ended in another state."}, "notes": ["A learned potential took the relaxation's first steps, and DFT finished it. No distortion of lower symmetry was looked for, except any that an order of spins or orbitals brings, so the crystal may be unstable against one.", "The hull is built from a list of measured and predicted phases of these elements, in the same method. Most of those were relaxed by a learned potential and then loosely by DFT, which in a few left the potential's cell as it was.", "In our tests the cohesive energies of 22 transition metals missed by 0.4 eV per atom on average, and a compound carries its elements' errors in proportion.", "The states at the Fermi level are averaged over about 0.1 eV.", "A label such as Mo1 counts that element's sites, in the structure's order.", "The formation energy is relative to bcc Mo, fcc Cu and fcc Al.", "The relaxed crystal is itself among the listed phases, one from the Materials Project."], "structure": {"cell": {"a": 3.757, "c": 8.216}, "sites": [["Mo", "1a", 0, 0, 0], ["Mo", "1d", 0.5, 0.5, 0.5], ["Cu", "1b", 0, 0, 0.5], ["Al", "1c", 0.5, 0.5, 0], ["Al", "4i", 0, 0.5, 0.2622]], "relaxed_in": "r²SCAN", "before_relaxation": {"source": "a calculated one from the Materials Project", "space_group": "P4/mmm", "cell": {"a": 3.77, "c": 8.265}, "sites": [["Mo", "1a", 0, 0, 0], ["Mo", "1d", 0.5, 0.5, 0.5], ["Cu", "1b", 0, 0, 0.5], ["Al", "1c", 0.5, 0.5, 0], ["Al", "4i", 0, 0.5, 0.2623]]}}, "values": {"formation_energy_eV_per_atom": -0.308, "energy_above_hull_meV_per_atom": 50, "cohesive_energy_eV_per_atom": 4.45, "band_gap_eV": 0.0, "states_at_fermi_level_per_eV_per_atom": 0.1, "unenhanced_sommerfeld_coefficient_mJ_per_K2_per_mol_of_atoms": 0.23, "density_g_per_cm3": 5.59, "volume_Å3_per_atom": 14.49, "magnetic_order": "none", "dimensions_of_bonding": 3, "is_polar": false, "nearest_neighbours_Å": {"Al–Al": 2.66, "Mo–Al": 2.66, "Mo–Cu": 2.66}, "neighbours": {"Mo1": "12 Al (4 at 2.66 and 8 at 2.86 Å) [cuboctahedron]", "Mo2": "4 Cu at 2.66 Å and 8 Al at 2.71 Å [cuboctahedron]", "Cu": "4 Mo at 2.66 Å and 8 Al at 2.71 Å [cuboctahedron]", "Al1": "4 Mo at 2.66 Å and 8 Al at 2.86 Å [cuboctahedron]", "Al2": "6 Al (4 at 2.66 and 2 at 2.86 Å), 4 Mo (2 at 2.71 and 2 at 2.86 Å) and 2 Cu at 2.71 Å [cuboctahedron]"}, "shortest_distances_of_other_pairs_Å": {"Mo–Mo": 3.76, "Cu–Cu": 3.76}, "lowest_mixture_of_other_formulas": [{"formula": "Mo3Al8", "space_group": "C2/m", "share_of_atoms": 0.764, "formation_energy_eV_per_atom": -0.372, "structure_is_from": "the Materials Project"}, {"formula": "Cu9Al4", "space_group": "P-43m", "share_of_atoms": 0.181, "formation_energy_eV_per_atom": -0.23, "structure_is_from": "the Materials Project"}, {"formula": "Mo3Al", "space_group": "Pm-3n", "share_of_atoms": 0.056, "formation_energy_eV_per_atom": -0.257, "structure_is_from": "the Materials Project"}], "energy_above_that_mixture_meV_per_atom": 32}, "notes_on_the_results": {"notes": ["The crystal lies 50 meV per atom above another structure of this formula, one from our own calculations in space group P-4m2. That structure has a formation energy of −0.358 eV per atom and 14.4 Å³ per atom, and is listed with 8 atoms in its primitive cell. On its own mesh of k-points, that structure's gap is zero in r²SCAN.", "No lower state came from starting with parallel spins.", "Its electrons could fill whole bands, but these overlap the next by at least 1.29 eV."]}, "run_times": {"relaxation_and_ground_state": ["The learned potential PET-MAD, first guess at the structure, which DFT may not use (8 atoms): 12 s on 4 vCPUs (AMD EPYC).", "r²SCAN single point, 5 runs (8 atoms): from 5 s to 10 s (both of those: 294 k-points, spin-polarised, light settings) on 4 vCPUs, summing to 34 s.", "r²SCAN relaxation (8 atoms, 294 k-points, 4 steps): 12 s on 4 vCPUs (Intel Xeon Platinum 8259CL).", "r²SCAN single point with band energies (8 atoms, 384 k-points, bands at 198 k-points): 5 s on 4 vCPUs (AMD EPYC 9R45).", "Together these used 4.2 vCPU-minutes."]}}